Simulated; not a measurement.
{"material": "amorphous Zr₀.₆Hf₀.₄O₂ on SiGe", "family": "amorphous insulators on silicon, germanium and other cubic channels", "design": {"channel": "SiGe", "host": "Zr", "guest": "Hf", "share": 0.4, "nitrogen": 0}, "what": "one periodic stack of amorphous Zr₀.₆Hf₀.₄O₂ and SiGe(001), with two interfaces", "formula": "Hf16Zr24Ge44O96Si44", "method": "A stack is periodic, with two abrupt interfaces on SiGe(001), and has no native oxide, interlayer, hydrogen or fixed charge. The insulator has just enough extra anions to take the electrons of the faces' cut bonds. The channel is an unstrained, ordered cell of eight atoms, and not a random alloy. The insulator was melted and quenched between the faces by the learned potential PET-MAD, with every mass set to 25 u, under restraints that keep the channel whole, its back bonds free of anions, the anions apart and the film unpolarised. Then r²SCAN relaxed it for up to about eight steps at one k-point, with the channel's inner planes held, and lined up the two sides by the potentials at their atoms. The insulator's edges are medians over 6 cells of the glass alone, which PET-MAD quenched and r²SCAN relaxed. They are from PBE0 with 1/ε∞ of exact exchange, in one snapshot of PET-MAD's zero-point and 300 K vibrations. The channel's edges are HSE06's at r²SCAN's lattice, with the valence edge raised as spin–orbit coupling raises r²SCAN's. The code is our DFT code, but for the channel's lattice and spin–orbit shift and the glass's ε∞, which are VASP's.", "check_against_measurements": {"summary": "This method failed its check, against internal photoemission from one group on 12 channels and photoemission from seven groups on silicon. Between channels, a change in the insulator's conduction edge over the channel's valence edge was 0.68 eV off (root mean square), where 0.5 was allowed and predicting no change gives 0.70. A change of insulator was 0.69 eV off for electrons, against 0.64, and 0.87 for holes, against 0.92. Without silica, both were about twice as far off as predicting no change. Against internal photoemission, the conduction edges of insulators other than silica lay 0.5 eV too low on silicon, on average, and 0.5 eV too high on germanium. Barriers for holes were 0.7 eV too high on average, and Al₂O₃'s and HfO₂'s on silicon 0.9 to 2.3 eV too high. Nine of the alloy channels weren't compared, SiGe among them. The channel's gap, which the barrier for electrons subtracts, is unchecked, as are the density, the permittivity and the bonds.", "properties": {}}, "caveats": ["The potential feels no long-range field, and it sets where the ions near the interface end up, and so the interface's dipole. Melting eight pairs again in r²SCAN moved their mean barriers by up to 0.7 eV, and the standard errors leave that out.", "A stack has a gap if r²SCAN gives it over 0.3 eV at its one k-point. The others are averaged in, and the mean is unsound if they are the majority.", "By our own rule, a cell is partly crystallised if its cations' strongest Bragg peak is over half a perfect crystal's. Glassy ones have 0.15 to 0.4 of it, and some lie between.", "The hybrid's gaps of these glasses can miss those of real films by about 2 eV either way. Silica's is 9.9 eV against a measured 8.9 (Afanas'ev and Stesmans, 2000)."], "this_stack": {"electron_barrier_ev": 1.605, "hole_barrier_ev": 3.147, "r2scan_gap_at_one_k_point_ev": 0.673}, "mean_of_all_stacks": {"electron_barrier_ev": 1.736, "hole_barrier_ev": 3.017, "percent_with_a_gap": 70.0}, "partly_crystallised": false, "strongest_bragg_peak_of_the_cations": 0.322, "mean_atom_of_the_channel_faces": {"bonds_to_insulator_anions": 2.0, "bonds_to_insulator_cations": 0.062, "bonds_along_the_face": 0.0, "share_with_under_four_bonds": 0.062}, "largest_force_left_ev_angstrom": 0.107, "quench_ps": 13.8, "structure_from_learned_potential": {"lattice_angstrom": [[11.106, 0.0, 0.0], [0.0, 11.106, 0.0], [0.0, 0.0, 30.857]], "sites_fractional": [["Si", 0.0241, 0.0125, 0.4458], ["Ge", 0.2293, 0.2282, 0.4503], ["Si", 0.9837, 0.4678, 0.4544], ["Ge", 0.2691, 0.7647, 0.4354], ["Si", 0.4728, 0.9689, 0.4575], ["Ge", 0.7654, 0.2682, 0.4485], ["Si", 0.5268, 0.4991, 0.4576], ["Ge", 0.7426, 0.75, 0.4477], ["Si", 0.1182, 0.3709, 0.4054], ["Ge", 0.3884, 0.1246, 0.4102], ["Si", 0.1223, 0.8797, 0.3988], ["Ge", 0.3975, 0.6114, 0.4062], ["Si", 0.6289, 0.3839, 0.4047], ["Ge", 0.8815, 0.1242, 0.405], ["Si", 0.6151, 0.8823, 0.4065], ["Ge", 0.8916, 0.6231, 0.4086], ["Si", 0.0019, 0.249, 0.3592], ["Ge", 0.2577, 0.0087, 0.3598], ["Si", 0.0024, 0.7474, 0.3593], ["Ge", 0.2479, 0.4998, 0.3623], ["Si", 0.5065, 0.2521, 0.3624], ["Ge", 0.7455, 0.0029, 0.3615], ["Si", 0.5045, 0.7521, 0.3601], ["Ge", 0.754, 0.5078, 0.3608], ["Si", 0.1223, 0.125, 0.3149], ["Ge", 0.3778, 0.375, 0.3149], ["Si", 0.1223, 0.625, 0.3149], ["Ge", 0.3778, 0.875, 0.3149], ["Si", 0.6223, 0.125, 0.3149], ["Ge", 0.8778, 0.375, 0.3149], ["Si", 0.6223, 0.625, 0.3149], ["Ge", 0.8778, 0.875, 0.3149], ["Si", 0.0027, 0.0, 0.2699], ["Ge", 0.2472, 0.25, 0.2699], ["Si", 0.0027, 0.5, 0.2699], ["Ge", 0.2472, 0.75, 0.2699], ["Si", 0.5027, 0.0, 0.2699], ["Ge", 0.7472, 0.25, 0.2699], ["Si", 0.5027, 0.5, 0.2699], ["Ge", 0.7472, 0.75, 0.2699], ["Si", 0.1223, 0.375, 0.2249], ["Ge", 0.3778, 0.125, 0.2249], ["Si", 0.1223, 0.875, 0.2249], ["Ge", 0.3778, 0.625, 0.2249], ["Si", 0.6223, 0.375, 0.2249], ["Ge", 0.8778, 0.125, 0.2249], ["Si", 0.6223, 0.875, 0.2249], ["Ge", 0.8778, 0.625, 0.2249], ["Si", 0.0027, 0.25, 0.18], ["Ge", 0.2472, 0.0, 0.18], ["Si", 0.0027, 0.75, 0.18], ["Ge", 0.2472, 0.5, 0.18], ["Si", 0.5027, 0.25, 0.18], ["Ge", 0.7472, 0.0, 0.18], ["Si", 0.5027, 0.75, 0.18], ["Ge", 0.7472, 0.5, 0.18], ["Si", 0.1223, 0.125, 0.135], ["Ge", 0.3778, 0.375, 0.135], ["Si", 0.1223, 0.625, 0.135], ["Ge", 0.3778, 0.875, 0.135], ["Si", 0.6223, 0.125, 0.135], ["Ge", 0.8778, 0.375, 0.135], ["Si", 0.6223, 0.625, 0.135], ["Ge", 0.8778, 0.875, 0.135], ["Si", 0.0049, 0.0035, 0.0862], ["Ge", 0.2535, 0.2396, 0.0885], ["Si", 1.0, 0.5059, 0.0877], ["Ge", 0.2414, 0.7489, 0.089], ["Si", 0.5063, 0.0029, 0.0884], ["Ge", 0.7445, 0.2522, 0.0877], ["Si", 0.5055, 0.4989, 0.092], ["Ge", 0.7502, 0.7499, 0.0892], ["Si", 0.1327, 0.3788, 0.0488], ["Ge", 0.387, 0.1179, 0.0381], ["Si", 0.12, 0.8685, 0.0394], ["Ge", 0.3861, 0.627, 0.0499], ["Si", 0.6177, 0.3827, 0.0428], ["Ge", 0.8862, 0.1446, 0.0413], ["Si", 0.6339, 0.8829, 0.0445], ["Ge", 0.8738, 0.6342, 0.0388], ["Si", 0.0137, 0.2823, 0.998], ["Ge", 0.2908, 0.9454, 0.9958], ["Si", 0.9755, 0.7721, 0.9892], ["Ge", 0.2844, 0.4787, 0.0057], ["Si", 0.4894, 0.2732, 0.9956], ["Ge", 0.7796, 0.9933, 0.9946], ["Si", 0.5078, 0.7517, 0.0068], ["Ge", 0.7064, 0.5417, 0.9941], ["O", 0.3743, 0.8748, 0.8686], ["O", 0.1252, 0.9687, 0.7577], ["O", 0.9605, 0.9342, 0.483], ["Zr", 0.8675, 0.2231, 0.8216], ["Zr", 0.5348, 0.9132, 0.566], ["O", 0.5958, 0.6586, 0.9804], ["O", 0.5472, 0.5219, 0.6735], ["O", 0.1798, 0.4084, 0.8059], ["O", 0.2083, 0.1686, 0.8994], ["O", 0.7009, 0.5696, 0.8357], ["O", 0.8067, 0.6099, 0.6614], ["Zr", 0.1111, 0.509, 0.5568], ["O", 0.5461, 0.4982, 0.5124], ["O", 0.7487, 0.7963, 0.5052], ["Zr", 0.6368, 0.6738, 0.6569], ["Zr", 0.7924, 0.2374, 0.6927], ["Zr", 0.1984, 0.3814, 0.7414], ["O", 0.6864, 0.8208, 0.6976], ["Zr", 0.712, 0.9685, 0.6498], ["O", 0.3703, 0.876, 0.5934], ["O", 0.4118, 0.8383, 0.9821], ["O", 0.1704, 0.6088, 0.8636], ["O", 0.9436, 0.557, 0.8713], ["O", 0.1596, 0.6896, 0.7876], ["Zr", 0.3369, 0.6879, 0.5766], ["O", 0.0056, 0.5667, 0.616], ["Hf", 0.8367, 0.4923, 0.5953], ["O", 0.7366, 0.2362, 0.7669], ["O", 0.4403, 0.1897, 0.7257], ["O", 0.6383, 0.6271, 0.4629], ["Zr", 0.2526, 0.2807, 0.8502], ["O", 0.2246, 0.3755, 0.5812], ["O", 0.8753, 0.3767, 0.4679], ["O", 0.6403, 0.3399, 0.8636], ["Zr", 0.317, 0.9179, 0.6569], ["Zr", 0.094, 0.5425, 0.9174], ["O", 0.8121, 0.1265, 0.633], ["Zr", 0.8526, 0.9484, 0.8911], ["O", 0.0316, 0.2004, 0.8327], ["O", 0.6516, 0.5602, 0.5969], ["O", 0.4179, 0.8122, 0.7895], ["Hf", 0.2884, 0.0694, 0.7621], ["O", 0.383, 0.3664, 0.9832], ["O", 0.7298, 0.6421, 0.7509], ["Zr", 0.7404, 0.4684, 0.771], ["O", 0.8807, 0.876, 0.9684], ["O", 0.2931, 0.5526, 0.5324], ["Zr", 0.3732, 0.5886, 0.6776], ["O", 0.4245, 0.6024, 0.8382], ["O", 0.065, 0.1669, 0.9716], ["O", 0.6867, 0.2091, 0.4937], ["O", 0.8776, 0.1198, 0.547], ["O", 0.8752, 0.4094, 0.8123], ["O", 0.8962, 0.3554, 0.6457], ["O", 0.316, 0.0992, 0.6469], ["Hf", 0.2171, 0.9915, 0.8827], ["O", 0.7387, 0.3328, 0.5822], ["O", 0.1242, 0.1067, 0.4618], ["O", 0.9018, 0.8413, 0.8405], ["Hf", 0.0103, 0.9907, 0.705], ["Zr", 0.6745, 0.1787, 0.5563], ["O", 0.9836, 0.376, 0.9582], ["Zr", 0.7932, 0.4605, 0.8814], ["O", 0.1277, 0.9141, 0.6595], ["Zr", 0.496, 0.1539, 0.6642], ["O", 0.0215, 0.693, 0.9493], ["O", 0.5649, 0.2272, 0.9539], ["O", 0.8251, 0.5855, 0.5424], ["Hf", 0.5167, 0.8727, 0.7361], ["O", 0.1527, 0.8591, 0.8452], ["Hf", 0.5291, 0.9216, 0.8376], ["O", 0.5067, 0.3009, 0.5633], ["O", 0.9707, 0.3858, 0.5648], ["O", 0.2693, 0.0904, 0.8256], ["O", 0.6299, 0.2911, 0.6597], ["O", 0.4062, 0.2862, 0.8065], ["O", 0.1523, 0.6922, 0.5727], ["O", 0.7108, 0.9819, 0.5633], ["Hf", 0.052, 0.5446, 0.8136], ["O", 0.2375, 0.9554, 0.9434], ["O", 0.0863, 0.1682, 0.6172], ["O", 0.3625, 0.8717, 0.4628], ["Hf", 0.5473, 0.2155, 0.7743], ["Zr", 0.871, 0.9297, 0.5393], ["Hf", 0.3016, 0.7294, 0.8321], ["Zr", 0.0327, 0.2226, 0.9094], ["O", 0.9416, 0.1498, 0.7116], ["O", 0.4026, 0.3174, 0.6447], ["O", 0.8837, 0.8933, 0.6684], ["O", 0.5416, 0.0836, 0.8675], ["O", 0.6452, 0.8501, 0.7854], ["O", 0.3746, 0.3758, 0.8808], ["O", 0.0121, 0.025, 0.8955], ["Zr", 0.3752, 0.3864, 0.5268], ["O", 0.2583, 0.2666, 0.5043], ["O", 0.7391, 0.4987, 0.94], ["O", 0.4124, 0.4006, 0.4623], ["O", 0.2588, 0.7187, 0.6454], ["O", 0.2028, 0.2026, 0.7332], ["O", 0.0105, 0.6819, 0.6892], ["Zr", 0.5523, 0.4045, 0.6177], ["O", 0.5177, 0.9967, 0.5064], ["O", 0.9578, 0.8426, 0.5844], ["O", 0.1124, 0.3751, 0.8868], ["O", 0.0603, 0.5204, 0.4942], ["Hf", 0.934, 0.2253, 0.5957], ["Hf", 0.9763, 0.4918, 0.684], ["Zr", 0.6547, 0.1789, 0.9001], ["O", 0.5024, 0.7381, 0.5447], ["O", 0.4981, 0.0339, 0.7814], ["Hf", 0.6563, 0.6369, 0.5314], ["O", 0.507, 0.9609, 0.6719], ["O", 0.6701, 0.0909, 0.6974], ["O", 0.47, 0.7323, 0.6937], ["Hf", 0.7554, 0.7404, 0.8176], ["O", 0.4064, 0.5534, 0.611], ["O", 0.9156, 0.8889, 0.7494], ["Hf", 0.0438, 0.8306, 0.7954], ["Zr", 0.49, 0.4396, 0.8393], ["O", 0.7463, 0.0456, 0.9393], ["O", 0.6778, 0.841, 0.8672], ["O", 0.3377, 0.932, 0.7225], ["Hf", 0.062, 0.755, 0.6279], ["O", 0.2266, 0.5395, 0.9584], ["O", 0.56, 0.0826, 0.6036], ["O", 0.8278, 0.4164, 0.7173], ["O", 0.7833, 0.0804, 0.8536], ["O", 0.3259, 0.4967, 0.7279], ["Hf", 0.8535, 0.7454, 0.7163], ["O", 0.9276, 0.6765, 0.7856], ["O", 0.5739, 0.4084, 0.7766], ["Zr", 0.224, 0.2711, 0.6345], ["O", 0.6354, 0.8156, 0.6138], ["O", 0.1391, 0.3971, 0.6738], ["O", 0.8511, 0.2787, 0.8884], ["O", 0.0449, 0.4822, 0.7453]]}, "structure_after_r2scan": {"lattice_angstrom": [[11.106, 0.0, 0.0], [0.0, 11.106, 0.0], [0.0, 0.0, 30.857]], "sites_fractional": [["Si", 0.0189, 0.01, 0.4471], ["Ge", 0.219, 0.2256, 0.4508], ["Si", 0.9778, 0.4667, 0.4543], ["Ge", 0.2739, 0.772, 0.4318], ["Si", 0.467, 0.9742, 0.458], ["Ge", 0.7638, 0.2672, 0.4476], ["Si", 0.5204, 0.4952, 0.4573], ["Ge", 0.733, 0.745, 0.448], ["Si", 0.1134, 0.3694, 0.4063], ["Ge", 0.3811, 0.1276, 0.4111], ["Si", 0.1165, 0.8785, 0.3994], ["Ge", 0.3925, 0.6099, 0.4065], ["Si", 0.6259, 0.3806, 0.4054], ["Ge", 0.879, 0.1225, 0.4055], ["Si", 0.6113, 0.8823, 0.408], ["Ge", 0.886, 0.6244, 0.4102], ["Si", 0.9998, 0.2476, 0.3592], ["Ge", 0.2558, 0.0066, 0.3601], ["Si", 0.9991, 0.745, 0.3594], ["Ge", 0.2448, 0.4971, 0.3622], ["Si", 0.5036, 0.2507, 0.3621], ["Ge", 0.7439, 0.0003, 0.3614], ["Si", 0.5022, 0.7518, 0.3604], ["Ge", 0.7514, 0.5054, 0.3611], ["Si", 0.1223, 0.125, 0.3149], ["Ge", 0.3778, 0.375, 0.3149], ["Si", 0.1223, 0.625, 0.3149], ["Ge", 0.3778, 0.875, 0.3149], ["Si", 0.6223, 0.125, 0.3149], ["Ge", 0.8778, 0.375, 0.3149], ["Si", 0.6223, 0.625, 0.3149], ["Ge", 0.8778, 0.875, 0.3149], ["Si", 0.0027, 0.0, 0.2699], ["Ge", 0.2472, 0.25, 0.2699], ["Si", 0.0027, 0.5, 0.2699], ["Ge", 0.2472, 0.75, 0.2699], ["Si", 0.5027, 0.0, 0.2699], ["Ge", 0.7472, 0.25, 0.2699], ["Si", 0.5027, 0.5, 0.2699], ["Ge", 0.7472, 0.75, 0.2699], ["Si", 0.1223, 0.375, 0.2249], ["Ge", 0.3778, 0.125, 0.2249], ["Si", 0.1223, 0.875, 0.2249], ["Ge", 0.3778, 0.625, 0.2249], ["Si", 0.6223, 0.375, 0.2249], ["Ge", 0.8778, 0.125, 0.2249], ["Si", 0.6223, 0.875, 0.2249], ["Ge", 0.8778, 0.625, 0.2249], ["Si", 0.0027, 0.25, 0.18], ["Ge", 0.2472, 0.0, 0.18], ["Si", 0.0027, 0.75, 0.18], ["Ge", 0.2472, 0.5, 0.18], ["Si", 0.5027, 0.25, 0.18], ["Ge", 0.7472, 0.0, 0.18], ["Si", 0.5027, 0.75, 0.18], ["Ge", 0.7472, 0.5, 0.18], ["Si", 0.1223, 0.125, 0.135], ["Ge", 0.3778, 0.375, 0.135], ["Si", 0.1223, 0.625, 0.135], ["Ge", 0.3778, 0.875, 0.135], ["Si", 0.6223, 0.125, 0.135], ["Ge", 0.8778, 0.375, 0.135], ["Si", 0.6223, 0.625, 0.135], ["Ge", 0.8778, 0.875, 0.135], ["Si", 0.0054, 0.9987, 0.0877], ["Ge", 0.2532, 0.2399, 0.0887], ["Si", 0.0002, 0.5048, 0.0882], ["Ge", 0.2413, 0.7481, 0.0894], ["Si", 0.5046, 0.0043, 0.0886], ["Ge", 0.7437, 0.2522, 0.0884], ["Si", 0.5056, 0.4973, 0.0918], ["Ge", 0.7505, 0.7503, 0.09], ["Si", 0.1281, 0.3746, 0.0484], ["Ge", 0.3845, 0.1179, 0.0376], ["Si", 0.1193, 0.8672, 0.0394], ["Ge", 0.3822, 0.623, 0.0501], ["Si", 0.6181, 0.3799, 0.042], ["Ge", 0.8803, 0.1311, 0.0446], ["Si", 0.63, 0.8806, 0.0458], ["Ge", 0.8738, 0.6329, 0.0398], ["Si", 0.0076, 0.2581, 0.0036], ["Ge", 0.289, 0.9439, 0.9964], ["Si", 0.9727, 0.7716, 0.991], ["Ge", 0.2802, 0.4746, 0.006], ["Si", 0.4874, 0.2717, 0.9955], ["Ge", 0.7722, 0.9895, 0.996], ["Si", 0.5054, 0.7496, 0.0084], ["Ge", 0.7075, 0.5424, 0.9962], ["O", 0.3715, 0.8855, 0.8673], ["O", 0.1126, 0.9743, 0.7573], ["O", 0.9528, 0.9314, 0.484], ["Zr", 0.8663, 0.22, 0.821], ["Zr", 0.5249, 0.9115, 0.5665], ["O", 0.5959, 0.6578, 0.9823], ["O", 0.5347, 0.5204, 0.6752], ["O", 0.1624, 0.4116, 0.8079], ["O", 0.1988, 0.1689, 0.9015], ["O", 0.7028, 0.5789, 0.8381], ["O", 0.7895, 0.6102, 0.665], ["Zr", 0.0988, 0.502, 0.5581], ["O", 0.5379, 0.4924, 0.5125], ["O", 0.7394, 0.7879, 0.5059], ["Zr", 0.6222, 0.6727, 0.6561], ["Zr", 0.778, 0.236, 0.6976], ["Zr", 0.1881, 0.3836, 0.7434], ["O", 0.6708, 0.8172, 0.6983], ["Zr", 0.6964, 0.9703, 0.6525], ["O", 0.3611, 0.8728, 0.5957], ["O", 0.4108, 0.8374, 0.9834], ["O", 0.1695, 0.6134, 0.8628], ["O", 0.9436, 0.559, 0.8709], ["O", 0.1541, 0.6952, 0.7876], ["Zr", 0.3248, 0.6851, 0.578], ["O", 0.989, 0.5634, 0.6174], ["Hf", 0.8251, 0.4838, 0.5958], ["O", 0.7194, 0.2318, 0.7716], ["O", 0.4348, 0.1901, 0.7314], ["O", 0.629, 0.6222, 0.4636], ["Zr", 0.2312, 0.2799, 0.851], ["O", 0.2114, 0.37, 0.5843], ["O", 0.8702, 0.3758, 0.4685], ["O", 0.6229, 0.3579, 0.874], ["Zr", 0.3027, 0.9143, 0.6587], ["Zr", 0.0962, 0.5529, 0.9162], ["O", 0.8072, 0.1214, 0.6397], ["Zr", 0.8487, 0.9463, 0.8934], ["O", 0.0303, 0.2075, 0.8366], ["O", 0.6406, 0.5532, 0.5981], ["O", 0.4167, 0.8016, 0.7897], ["Hf", 0.2794, 0.0699, 0.762], ["O", 0.3824, 0.3666, 0.983], ["O", 0.7194, 0.6468, 0.7549], ["Zr", 0.7252, 0.4714, 0.7749], ["O", 0.875, 0.8745, 0.9706], ["O", 0.2834, 0.5476, 0.5346], ["Zr", 0.3591, 0.5861, 0.6789], ["O", 0.4166, 0.6074, 0.8445], ["O", 0.0779, 0.1569, 0.9754], ["O", 0.6858, 0.2098, 0.4936], ["O", 0.8815, 0.1076, 0.5514], ["O", 0.8592, 0.4061, 0.8148], ["O", 0.8806, 0.3537, 0.6493], ["O", 0.3043, 0.0979, 0.6507], ["Hf", 0.2072, 0.9944, 0.884], ["O", 0.7311, 0.3193, 0.5843], ["O", 0.1191, 0.1023, 0.4649], ["O", 0.8977, 0.8442, 0.8415], ["Hf", 0.9947, 0.9951, 0.7051], ["Zr", 0.6526, 0.1781, 0.5546], ["O", 0.9463, 0.3361, 0.9647], ["Zr", 0.7893, 0.4656, 0.8828], ["O", 0.1144, 0.9101, 0.661], ["Zr", 0.4834, 0.1526, 0.6698], ["O", 0.0169, 0.6961, 0.9497], ["O", 0.559, 0.2211, 0.9531], ["O", 0.8129, 0.5745, 0.5426], ["Hf", 0.5061, 0.8692, 0.7364], ["O", 0.1468, 0.862, 0.8452], ["Hf", 0.5255, 0.9279, 0.836], ["O", 0.4965, 0.2957, 0.5648], ["O", 0.9608, 0.3777, 0.568], ["O", 0.2568, 0.0925, 0.8254], ["O", 0.6179, 0.2899, 0.6633], ["O", 0.3857, 0.2924, 0.8095], ["O", 0.1398, 0.6857, 0.5742], ["O", 0.6951, 0.986, 0.5569], ["Hf", 0.0443, 0.5538, 0.8128], ["O", 0.2373, 0.9496, 0.9433], ["O", 0.0682, 0.1662, 0.6275], ["O", 0.3581, 0.8743, 0.4637], ["Hf", 0.5346, 0.2087, 0.7852], ["Zr", 0.861, 0.9263, 0.5398], ["Hf", 0.2977, 0.7355, 0.8329], ["Zr", 0.0224, 0.2201, 0.9156], ["O", 0.9252, 0.1517, 0.7204], ["O", 0.3911, 0.3157, 0.648], ["O", 0.8689, 0.8938, 0.6705], ["O", 0.5553, 0.1125, 0.8517], ["O", 0.6391, 0.8592, 0.7857], ["O", 0.3482, 0.3778, 0.8841], ["O", 0.0083, 0.0228, 0.8985], ["Zr", 0.3668, 0.3848, 0.5266], ["O", 0.2482, 0.2684, 0.5048], ["O", 0.7495, 0.5107, 0.9419], ["O", 0.4033, 0.3992, 0.4626], ["O", 0.2454, 0.7147, 0.6465], ["O", 0.1959, 0.2063, 0.733], ["O", 0.9959, 0.6797, 0.6901], ["Zr", 0.5393, 0.3996, 0.621], ["O", 0.5015, 0.0054, 0.5082], ["O", 0.9426, 0.8364, 0.5863], ["O", 0.0967, 0.3762, 0.8951], ["O", 0.0518, 0.5152, 0.4958], ["Hf", 0.9197, 0.2177, 0.5995], ["Hf", 0.9612, 0.4898, 0.686], ["Zr", 0.6585, 0.1883, 0.8997], ["O", 0.4938, 0.7354, 0.5465], ["O", 0.4753, 0.0255, 0.7803], ["Hf", 0.6462, 0.6319, 0.5316], ["O", 0.4932, 0.9606, 0.675], ["O", 0.6569, 0.088, 0.7009], ["O", 0.4559, 0.7314, 0.6926], ["Hf", 0.7503, 0.7467, 0.8179], ["O", 0.3973, 0.5526, 0.6125], ["O", 0.9058, 0.89, 0.7499], ["Hf", 0.0379, 0.8356, 0.7951], ["Zr", 0.4702, 0.4407, 0.8459], ["O", 0.7419, 0.0468, 0.9408], ["O", 0.6716, 0.8496, 0.8675], ["O", 0.3223, 0.9254, 0.7242], ["Hf", 0.049, 0.7504, 0.6287], ["O", 0.2219, 0.5421, 0.9596], ["O", 0.5584, 0.0763, 0.6083], ["O", 0.8141, 0.4157, 0.7216], ["O", 0.7886, 0.0808, 0.856], ["O", 0.3157, 0.4988, 0.7308], ["Hf", 0.8401, 0.747, 0.7167], ["O", 0.9207, 0.6818, 0.7861], ["O", 0.5644, 0.4042, 0.7854], ["Zr", 0.2111, 0.2689, 0.638], ["O", 0.6291, 0.8189, 0.6137], ["O", 0.1289, 0.4004, 0.6763], ["O", 0.835, 0.2782, 0.8884], ["O", 0.0329, 0.4846, 0.7469]]}, "definitions": "The barrier for holes is the channel's valence edge less the insulator's, and that for electrons is the insulator's conduction edge less the channel's. By our own rule, the glass's valence edge passes over one filled level for every 20 anions, which in oxides usually puts it 0.2 to 0.7 eV under the highest, and with nitrogen can put it further. Its conduction edge passes over up to as many empty levels that are spread over fewer than ten atoms.", "run_times": ["r²SCAN and HSE06 on the channel's crystal in our DFT code (8 atoms): 40 s on 16 vCPUs (AMD EPYC).", "melt, quench and vibrations of the glass with PET-MAD, 6 runs (99 atoms): 1,718 to 1,877 s each on 4 vCPUs (AMD EPYC).", "r²SCAN relaxation of the glass in our DFT code, 6 runs (99 atoms): 141 to 843 s each on 16 vCPUs (AMD EPYC, Intel Xeon).", "levels of the glass in our DFT code, once with HSE06 and twice with dielectric-dependent PBE0, 6 runs (99 atoms): 269 to 452 s each on 16 vCPUs (AMD EPYC).", "melt and quench of the insulator on the channel with PET-MAD, 10 runs (224 atoms): 960 to 1,468 s each on 16 vCPUs (AMD EPYC).", "r²SCAN relaxation of the stack in our DFT code, 10 runs (224 atoms): 193 to 533 s each on 16 vCPUs (AMD EPYC, Intel Xeon)."]}